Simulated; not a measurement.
{"formula": "SnTeSe4", "space_group": "C2/m", "property": "lattice thermal conductivity", "of": {"temperature_K": 600}, "method": {"name": "the phonons' Boltzmann equation with three-phonon, four-phonon and isotope scattering, and wave-like tunnelling between branches, on forces from r²SCAN+rVV10", "program": "The DFT code, phono3py 4.13 and FourPhonon 1.3, with our own scripts for the force constants", "known_error": "In our test of r²SCAN+rVV10 near 300 K on 14 crystals of layers or chains, and none of molecules, it was typically a factor of 1.4 from the measured value, and mostly too high."}, "notes": ["The crystal is taken as perfectly ordered, and any mixing of its elements on one kind of site, as in a solid solution, would usually lower the conductivity, and greatly if their masses differ widely.", "The conductivity is a mean over directions, for the perfect lattice as it is at 0 K, whether or not that survives to this temperature.", "The force constants were fitted to the forces in 244 randomly displaced supercells, with Born charges found by perturbation theory with r²SCAN.", "Across weak bonds the value is the least sure: in three layered crystals, other random supercells moved it by 11 to 24%, and the ratio of the best direction to the worst by up to 37%.", "The strongest bonds set the cubic forces' share, which says little of a loosely held atom.", "The carriers' medians are weighted by the heat that each mode carries, and that of the free path needn't be the product of the other two. These medians follow whichever modes still carry the heat, so more scattering can raise them.", "The carriers' speed along a direction is only its part that way, and the figures that name no direction are of the mean.", "Branches are counted from the lowest at each wavevector.", "The phonons' mesh has 2,090 wavevectors, and a listed mode's share of the heat is that of all its equivalent wavevectors together. The modes nearest Γ also stand for the longer waves that the mesh misses, so their shares, and those of the lowest frequencies, depend on the mesh.", "Tunnelling between branches is in the conductivity, and is left out of the shares of the heat and of the medians.", "An element's sites are numbered in the order in which the structure lists them.", "Wavevectors q are in the reciprocal axes of the conventional cell.", "The values leave out spin–orbit coupling."], "caution": "Some of these results are doubtful; see the notes after them.", "values": {"conductivity_W_per_m_K": 1.9, "conductivity_by_axis_W_per_m_K": {"a": 0.64, "b": 2.7, "c": 2.5}, "principal_conductivities_W_per_m_K": [0.58, 2.5, 2.7], "isotopically_pure_conductivity_W_per_m_K": 1.9, "conductivity_in_100_nm_grains_W_per_m_K": 1.5, "conductivity_by_axis_within_one_100_nm_grain_W_per_m_K": {"a": 0.44, "b": 2.2, "c": 2.0}, "frequency_below_which_heat_is_carried_in_100_nm_grains_cm-1": {"50%": 41, "90%": 115}, "percent_of_heat_by_the_lowest_three_branches_in_100_nm_grains": 69, "lattice_thermal_diffusivity_mm2_per_s": 1.3, "isochoric_heat_capacity_MJ_per_m3_K": 1.51, "heat_carriers": {"median_free_path_nm": 19, "median_speed_km_per_s": 1.9, "median_lifetime_ps": 9.0, "percent_of_heat_capacity_that_carries_half_the_heat": 1.6}, "heat_carriers_along_the_best_direction": {"median_speed_km_per_s": 1.8, "median_lifetime_ps": 6.7, "percent_of_heat_capacity_that_carries_half_the_heat": 1.2}, "heat_carriers_along_the_worst_direction": {"median_speed_km_per_s": 1.1, "median_lifetime_ps": 25, "percent_of_heat_capacity_that_carries_half_the_heat": 0.15}, "frequency_below_which_heat_is_carried_cm-1": {"50%": 36, "90%": 99}, "percent_of_heat_by_frequency_cm-1": {"0 to 20": 21, "20 to 40": 35, "40 to 60": 20, "60 to 80": 9, "80 to 100": 5, "100 to 120": 3, "120 to 140": 2, "over 140": 5}, "percent_of_heat_by_branch": {"1": 20, "2": 26, "3": 30, "4": 8, "5": 4, "6": 3, "7 to 18": 10}, "modes_that_carry_the_most_heat": [{"branch": 3, "at": "q = (1/5, 1/19, 0)", "equivalent_wavevectors": 4, "frequency_cm-1": 21, "speed_km_per_s": 3.6, "lifetime_ps": 32, "percent_of_heat": 2.0}, {"branch": 2, "at": "q = (0, 1/19, 0)", "equivalent_wavevectors": 2, "frequency_cm-1": 10, "speed_km_per_s": 2.3, "lifetime_ps": 140, "percent_of_heat": 1.8}, {"branch": 3, "at": "q = (0, 1/19, 1/11)", "equivalent_wavevectors": 4, "frequency_cm-1": 26, "speed_km_per_s": 3.9, "lifetime_ps": 24, "percent_of_heat": 1.6}, {"branch": 3, "at": "q = (1/5, 0, 0)", "equivalent_wavevectors": 2, "frequency_cm-1": 13, "speed_km_per_s": 2.3, "lifetime_ps": 94, "percent_of_heat": 1.6}, {"branch": 3, "at": "q = (0, 1/19, 0)", "equivalent_wavevectors": 2, "frequency_cm-1": 19, "speed_km_per_s": 4.1, "lifetime_ps": 33, "percent_of_heat": 1.4}, {"branch": 3, "at": "q = (0, 0, 1/11)", "equivalent_wavevectors": 2, "frequency_cm-1": 18, "speed_km_per_s": 3.8, "lifetime_ps": 37, "percent_of_heat": 1.4}, {"branch": 3, "at": "q = (1/5, 1/19, −1/11)", "equivalent_wavevectors": 4, "frequency_cm-1": 26, "speed_km_per_s": 3.7, "lifetime_ps": 22, "percent_of_heat": 1.4}, {"branch": 2, "at": "q = (0, 0, 1/11)", "equivalent_wavevectors": 2, "frequency_cm-1": 10, "speed_km_per_s": 2.2, "lifetime_ps": 99, "percent_of_heat": 1.1}], "heat_capacity_weighted_anharmonic_linewidth_percent_of_frequency": 6.5, "cubic_forces_at_classical_thermal_displacements_percent_of_harmonic": 24, "four_phonon_percent_of_heat_carrying_phonons_scattering": 11, "tunnelling_percent_of_conductivity": 11}, "structure": {"cell": {"a": 12.688, "b": 3.883, "c": 6.71, "beta": 100.12}, "sites": [["Sn", "2a", 0, 0, 0], ["Te", "2d", 0, 0.5, 0.5], ["Se", "4i", 0.1316, 0, 0.3676], ["Se", "4i", 0.3716, 0, 0.114]], "relaxed_in": "r²SCAN+rVV10", "starting_structure": "a calculated one from the Open Quantum Materials Database"}, "ground_state": {"method": "r²SCAN+rVV10", "program": "dft", "energy_above_hull_meV_per_atom": 15, "magnetic_order": "none"}, "notes_on_the_results": {"notes": ["The direction of the lowest principal value lies along the normal to b and c.", "The conductivity would be 13% higher without four-phonon scattering, and 3% lower in the relaxation-time approximation.", "Our own correction for the longest sound waves, which phono3py's mesh samples poorly, gives 8% of the conductivity.", "The grains' walls are taken to scatter every phonon. The conductivity in grains includes 0.21 W/(m K) of tunnelling, which was calculated again with the walls' scattering added to the modes' widths. The values by axis within one grain include tunnelling.", "Tunnelling isn't calculated again for the mean values without four-phonon scattering and with one isotope of each element, but is held at 0.21 W/(m K).", "By the fitted force constants, the lowest optical mode at Γ is 61 cm⁻¹, moving the atoms mostly along a, with 34% of its kinetic energy on Se (19% on Se1 and 15% on Se2), 33% on Te and 33% on Sn; and the lowest mode of the waves that double the cell, at the zone-boundary point q = (1, 0, 0), is 21 cm⁻¹, moving the atoms mostly along c, with 52% of its kinetic energy on Se (26% on Se1 and 26% on Se2), 25% on Te and 23% on Sn. Under 40 cm⁻¹ the fit can be off by tens of cm⁻¹, and can hide a weak instability. A mode can be low because its atoms are heavy, so these shares needn't show which atom is held most loosely.", "At 600 K its phonons are strongly damped. Heat then also shifts their frequencies, which is left out, and can change the value by a third or more.", "A separate calculation of its harmonic spectrum, by frozen waves, found no imaginary mode at its own wavevectors.", "The remaining notes are on the crystal's structure and ground state.", "The crystal's relaxation began in space group P-1 with 6 atoms in the primitive cell, and ended within 0.03 Å of the higher symmetry of space group C2/m.", "In r²SCAN+rVV10, a gap as narrow as this crystal's is often half the real one, or less."]}, "run_times": {"this_property": ["Drawing of randomly displaced supercells: 2 s on 4 vCPUs (AMD EPYC).", "r²SCAN+rVV10 single point, 248 runs: from 10 s (18 atoms, 36 k-points) to 49 s (30 atoms, 4×4×4 k-mesh) on 16 vCPUs (AMD EPYC), summing to 77 min.", "r²SCAN DFPT permittivity and Born charges with their ground state (6 atoms, 128 k-points, 432-point k-mesh for the density and further k-points of its own for the field's response): 2.5 min on 16 vCPUs (AMD EPYC).", "phono3py and FourPhonon, phonon Boltzmann transport with three-phonon scattering and randomly sampled four-phonon processes, after a fit of force constants to given forces (6 atoms, 2,090 three-phonon q-points): 6.5 min on 16 vCPUs (AMD EPYC).", "Together these used 23 vCPU-hours."]}}